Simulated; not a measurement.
{"formula": "Sn3GeTe4", "space_group": "P4/mmm", "property": "surface energy and work function", "of": {"face": "(1 0 0)", "terminations": ["Sn2Te2, with SnGeTe2 at 2.21 Å beneath it as cut", "SnGeTe2, with Sn2Te2 at 2.21 Å beneath it as cut"]}, "method": {"name": "r²SCAN+rVV10 on a slab", "program": "dft", "known_error": "In our r²SCAN tests, work functions were 0.2 eV too low on average and up to 0.7 (37 faces of 16 crystals), and five elements' mean surface energies within 21% of measurement; compounds' are untested."}, "notes": ["The surface stress is rough: in our test on one face of a metal, it went from 0.8 to 1.9 N/m with the mesh and the thickness.", "The cut breaks 10.9 Sn–Te (3.12 Å) and 3.6 Ge–Te (3.12 Å) bonds per nm², for the two new faces together.", "The slab's two sides differ, so its energy and stress are their means, and any pair of numbers is in the order of the terminations.", "The slab is bare and stoichiometric. A learned potential (PET-OMat) chose its cut and starting positions, from which r²SCAN+rVV10 relaxed it, with its middle held. A reconstruction may have been missed, and no other thickness was tried.", "The values leave out spin–orbit coupling."], "caution": "Some of these results are doubtful; see the notes after them.", "values": {"mean_surface_energy_J_per_m2": 0.42, "work_function_eV": null, "mean_tensile_surface_stress_averaged_over_directions_N_per_m": 0.5, "outer_atoms_move_out_from_slab_middle_A": [{"Sn": -0.01, "Te": {"least": -0.11, "greatest": 0.15}}, {"Sn": 0.05, "Ge": -0.41, "Te": 0.13}]}, "structure": {"cell": {"a": 4.416, "c": 12.463}, "sites": [["Sn", "1a", 0, 0, 0], ["Sn", "2h", 0.5, 0.5, 0.2531], ["Ge", "1b", 0, 0, 0.5], ["Te", "1c", 0.5, 0.5, 0], ["Te", "1d", 0.5, 0.5, 0.5], ["Te", "2g", 0, 0, 0.2581]], "relaxed_in": "r²SCAN+rVV10", "starting_structure": "a calculated one from the Alexandria database", "slab": {"atoms": 24, "thickness_A": 13.2, "surface_cell": {"a": 4.42, "b": 12.46, "gamma": 90.0}}}, "ground_state": {"method": "r²SCAN+rVV10", "program": "dft", "energy_above_hull_meV_per_atom": 31, "magnetic_order": "none"}, "notes_on_the_results": {"notes": ["The crystal has next to no gap, but the slab has one of 0.36 eV, and its Fermi level is taken at the middle of that. So its levels are unreliable, and aren't given as values.", "Relaxed in a learned potential, the crystal itself gains a little by distorting, which may have lowered this surface energy by up to 0.02 J/m².", "Another cut of this face gives 0.47 J/m², as the mean of its two sides.", "The remaining notes are on the crystal's structure and ground state.", "The ground state's bands, in r²SCAN+rVV10, touch or overlap only slightly, and that functional can close a real gap."]}, "run_times": {"this_property": ["The learned potential PET-OMat, first guess at the structure, which DFT may not use (8 atoms): 10 s on 4 vCPUs (AMD EPYC).", "The learned potential PET-OMat, screening and relaxations of candidate slabs, 3 runs (at most 112 atoms): from 34 s (1 face) to 3.0 min (14 faces) on 16 vCPUs, summing to 4.2 min.", "r²SCAN+rVV10 relaxation in a fixed cell, 6 runs (cell with vacuum): from 11 s (8 atoms, 81 k-points, 4 steps) to 67 s (24 atoms, 27 k-points, 8 steps) on 16 vCPUs, summing to 3.6 min.", "r²SCAN+rVV10 single point, 2 runs (8 atoms, 169 k-points, cell with vacuum): 24 s each on 4 vCPUs (AMD EPYC).", "r²SCAN+rVV10 single point, 8 runs: from 10 s (8 atoms, 1,014 k-points) to 48 s (24 atoms, 65 k-points, cell with vacuum) on 16 vCPUs (AMD EPYC), summing to 4.0 min.", "r²SCAN+rVV10 single point with band energies, 6 runs (cell with vacuum): from 10 s (8 atoms, 169 k-points, bands at 23 k-points) to 81 s (24 atoms, 65 k-points, bands at 21 k-points) on 16 vCPUs (AMD EPYC), summing to 4.1 min.", "Together these used 4.3 vCPU-hours.", "These runs were for 6 cuts of its faces together."]}}